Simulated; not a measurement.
{"material": "amorphous SiO₂/largely crystalline HfO₂ with an oxide layer of 50% Be and 50% Ti", "family": "dipole layers between amorphous silica and largely crystalline hafnia", "design": {"dopant": "Ti", "codopant": "Be", "share": 50}, "added_cations_1e14_per_cm2": {"Be": 3.63, "Ti": 3.63}, "method": "Learned potentials made this structure. NEP89 quenched the two films, and PET-MAD relaxed them, and then, with every mass set to 25 u, melted the middle of the stack at 5000 K, held it at 3200 K for 4.5 ps, cooled it to 1400 K in 9 ps and then to 100 K, and relaxed it. r²SCAN at 500 eV (PAW, Γ point, dipole correction) then relaxed it for up to 12 steps, towards 0.12 eV/Å. Atoms tagged 0 stayed where the potentials put them, and those tagged 2 moved as one body. The undoped stacks' and crystalline oxides' values were calculated beforehand in the DFT code, with the same PAW files. A threshold shift is the vacuum step of a blank, which is the same stack with a layer of HfO₂, less this stack's.", "check_against_measurements": "This method missed its check: for six elements, differences between mean shifts were 0.32 V off, where 0.25 was allowed and predicting no change gives 0.44. That supports a large change's direction, and not its size. The other quantities are unchecked. No measured shift was compared for Be. Measured with Ti alone, in other stacks: about +0.25 V for 1 nm of its oxide (Maeng et al., Applied Physics Letters 96, 082905, 2010).", "limits": "There is no silicon channel, gate metal or fixed charge, and the layer was put at the interface by hand. The potentials have no explicit long-range electrostatics. PET-MAD's energies favour large dipoles more than r²SCAN's do, so it probably exaggerates differences between layers. The slab's free faces can set its gap. The melt's height is fixed by an assumed volume for each oxide, which the added thickness mostly repeats.", "note": "This is one small glass. Its step scatters from glass to glass by 0.6 to 1.2 V, depending on the layer, so only the mean of many is a prediction. A state's shares are as the DFT code divides it among the atoms, and another division would give other shares.", "zero_of_the_shifts": "The blank only adds HfO₂ to HfO₂, which should shift nothing, yet its vacuum step lies 0.26 ± 0.05 V from that of the stack with no layer, for an unknown cause. So the zero of these shifts is unsure by about that much, and those from the blank were mostly more negative than the measured ones.", "threshold_shift_of_all_cells_V": {"mean": 0.081, "standard_error": 0.068, "cells": 128, "mean_from_the_stack_with_no_layer": 0.345}, "r2SCAN": {"vacuum_step_hafnia_less_silica_eV": 1.128, "slab_gap_eV": 2.687, "highest_filled_state_shares": {"Si": 0.0, "O": 0.95, "Hf": 0.05, "Be": 0.0, "Ti": 0.0}, "lowest_empty_state_shares": {"Si": 0.35, "O": 0.63, "Hf": 0.0, "Be": 0.02, "Ti": 0.0}, "threshold_shift_V": -2.524, "largest_force_left_eV_per_angstrom": 0.102, "dopants": {"Be": {"effective_coordination_number": 3.59, "oxygen_bond_angstrom": 1.623, "share_of_its_oxygens_on_Si": 0.27, "share_of_its_oxygens_on_Hf": 0.73}, "Ti": {"effective_coordination_number": 4.61, "oxygen_bond_angstrom": 1.891, "share_of_its_oxygens_on_Si": 0.16, "share_of_its_oxygens_on_Hf": 0.84}}, "Si_O_Si_bridges": 43, "oxygens_on_one_Si": 9, "O_O_bonds": 0}, "structure_from_the_learned_potentials": {"cell_angstrom": [10.5, 10.5, 28.0], "elements": "Si O O Si O O O O O O O O O O Si O O O O Si O Si O Si O O O Si O O Si O Si Si O O O O O Si O O Si Si Si Si Si O O O O O O Si Si O O O Si Si Si Si O O O O O O Si Si O O O O Hf O O Hf Hf O O Hf O O O O O Hf Hf O O Hf Hf O O Hf O O O O O Hf O O O Hf Hf Hf O O Hf O O O Hf O O O O O O O O Hf O Hf Hf Hf Hf O O O O O O O O Hf Hf Hf Hf O O O O Be Ti O O O Ti O Ti Ti O Be O O O Be Be O O O", "tags": "10011111001101001000000010101101100110010001010000011001001111001111100122122122222111111222112121112121222112121222112211221121211122121222111111111111111111111111", "positions_angstrom": [[5.243, 4.788, 9.654], [6.033, 1.217, 6.265], [3.886, 8.082, 8.581], [4.064, 5.933, 14.329], [1.233, 4.845, 17.143], [10.357, 7.806, 12.02], [10.411, 0.59, 9.446], [3.836, 5.102, 10.248], [4.447, 2.524, 7.991], [1.002, 2.716, 5.228], [3.865, 4.346, 14.725], [6.602, 1.63, 10.256], [8.086, 0.843, 7.95], [1.453, 7.793, 9.722], [3.244, 1.565, 8.521], [6.092, 9.52, 7.797], [1.809, 5.973, 11.638], [9.304, 9.105, 7.999], [6.905, 5.936, 5.993], [1.547, 9.244, 5.832], [5.449, 5.414, 8.244], [9.769, 4.477, 8.46], [0.288, 3.91, 7.36], [2.596, 6.413, 5.955], [4.917, 2.163, 13.832], [10.462, 9.365, 5.552], [8.09, 10.043, 10.308], [6.982, 0.121, 6.967], [3.139, 3.672, 12.305], [7.569, 1.78, 14.681], [2.14, 1.703, 5.843], [9.114, 4.028, 12.226], [3.203, 5.193, 11.78], [4.805, 9.402, 8.768], [7.857, 9.764, 5.899], [8.829, 3.368, 9.488], [2.454, 8.46, 12.032], [8.753, 5.523, 7.77], [1.642, 5.239, 5.357], [2.414, 9.979, 12.597], [5.622, 3.816, 6.092], [9.032, 7.354, 5.936], [8.516, 5.862, 6.206], [6.624, 0.139, 10.852], [4.952, 2.414, 6.441], [1.011, 1.242, 10.479], [9.152, 8.893, 6.364], [4.192, 6.049, 5.935], [2.104, 0.169, 5.291], [2.278, 7.878, 5.25], [9.487, 4.816, 5.345], [2.486, 1.734, 9.919], [1.311, 0.242, 11.68], [5.515, 5.344, 6.608], [2.284, 7.912, 8.332], [5.437, 9.658, 10.243], [2.138, 6.531, 7.51], [2.01, 1.713, 7.479], [8.996, 10.392, 8.988], [1.298, 7.522, 11.352], [3.514, 3.056, 13.792], [9.855, 3.793, 10.847], [3.814, 0.082, 8.359], [1.738, 9.137, 7.435], [10.489, 4.961, 9.849], [0.382, 2.598, 11.063], [6.456, 4.174, 10.356], [6.389, 0.193, 12.469], [5.133, 0.506, 13.513], [0.465, 4.179, 5.77], [3.65, 2.209, 5.493], [4.274, 5.979, 12.698], [7.364, 10.118, 22.706], [2.116, 3.107, 22.723], [7.319, 8.625, 18.669], [2.116, 10.111, 22.711], [4.559, 6.604, 22.772], [2.265, 8.293, 18.609], [5.988, 3.107, 21.232], [9.803, 3.111, 22.769], [7.363, 3.114, 22.699], [0.743, 10.112, 21.239], [9.805, 6.614, 22.763], [2.812, 6.82, 14.735], [0.498, 10.059, 16.044], [0.906, 10.041, 18.922], [1.032, 3.198, 19.161], [8.918, 3.365, 14.173], [7.41, 4.644, 18.486], [2.116, 6.614, 22.722], [4.559, 3.102, 22.767], [0.745, 3.113, 21.248], [2.376, 4.896, 18.687], [5.613, 1.721, 17.046], [10.128, 4.862, 20.954], [4.653, 10.257, 17.016], [2.152, 8.359, 20.759], [3.479, 10.219, 18.75], [9.286, 5.384, 18.108], [5.891, 8.515, 17.208], [7.4, 8.361, 20.754], [1.764, 8.381, 15.465], [10.126, 8.363, 20.948], [8.842, 2.965, 19.023], [2.155, 4.864, 20.766], [8.658, 8.362, 22.336], [3.408, 1.354, 22.345], [7.634, 1.41, 18.48], [3.29, 8.627, 16.765], [7.402, 4.869, 20.75], [2.262, 1.4, 18.505], [4.559, 10.104, 22.77], [8.799, 8.217, 17.356], [9.805, 10.112, 22.762], [8.655, 1.362, 22.333], [7.399, 1.362, 20.748], [1.931, 9.956, 14.134], [6.464, 6.606, 19.012], [10.127, 1.365, 20.949], [4.872, 1.355, 20.948], [0.74, 1.882, 17.08], [3.642, 6.516, 18.318], [4.877, 4.858, 20.957], [3.408, 8.354, 22.345], [5.502, 4.474, 17.331], [5.308, 6.568, 17.197], [8.655, 4.862, 22.337], [9.4, 6.472, 16.348], [5.989, 10.108, 21.237], [9.722, 4.524, 15.535], [2.928, 0.898, 16.557], [0.782, 7.949, 17.235], [2.152, 1.367, 20.76], [4.875, 8.356, 20.954], [8.172, 6.821, 14.447], [7.365, 6.613, 22.716], [8.902, 9.69, 14.207], [0.746, 6.612, 21.245], [5.994, 6.608, 21.242], [3.411, 4.855, 22.35], [10.2, 3.59, 17.552], [5.406, 6.415, 15.102], [5.127, 10.292, 14.941], [1.26, 6.59, 19.266], [3.853, 0.181, 12.535], [6.992, 5.87, 15.04], [9.95, 9.722, 17.589], [0.048, 7.448, 14.841], [6.217, 2.997, 19.154], [8.736, 10.154, 19.026], [6.476, 2.827, 15.668], [10.044, 1.738, 14.667], [1.311, 1.147, 15.45], [9.291, 8.089, 13.658], [6.194, 10.306, 18.961], [5.034, 3.075, 18.049], [7.821, 3.129, 16.913], [3.519, 3.041, 18.486], [7.374, 6.002, 16.647], [7.285, 2.911, 9.991], [8.819, 0.606, 15.115], [7.061, 4.29, 14.599], [2.234, 2.248, 14.255], [8.662, 0.485, 16.764]]}, "structure_after_r2SCAN": {"cell_angstrom": [10.5, 10.5, 28.0], "elements": "Si O O Si O O O O O O O O O O Si O O O O Si O Si O Si O O O Si O O Si O Si Si O O O O O Si O O Si Si Si Si Si O O O O O O Si Si O O O Si Si Si Si O O O O O O Si Si O O O O Hf O O Hf Hf O O Hf O O O O O Hf Hf O O Hf Hf O O Hf O O O O O Hf O O O Hf Hf Hf O O Hf O O O Hf O O O O O O O O Hf O Hf Hf Hf Hf O O O O O O O O Hf Hf Hf Hf O O O O Be Ti O O O Ti O Ti Ti O Be O O O Be Be O O O", "tags": "10011111001101001000000010101101100110010001010000011001001111001111100122122122222111111222112121112121222112121222112211221121211122121222111111111111111111111111", "positions_angstrom": [[5.23, 4.774, 9.646], [6.033, 1.217, 6.265], [3.886, 8.082, 8.581], [4.211, 5.908, 14.176], [1.495, 4.769, 16.936], [10.379, 7.812, 11.879], [10.43, 0.608, 9.399], [3.788, 5.08, 10.143], [4.447, 2.524, 7.991], [1.002, 2.716, 5.228], [4.009, 4.323, 14.562], [6.639, 1.605, 10.185], [8.086, 0.843, 7.95], [1.439, 7.777, 9.682], [3.244, 1.565, 8.521], [6.092, 9.52, 7.797], [1.821, 5.95, 11.606], [9.304, 9.105, 7.999], [6.905, 5.936, 5.993], [1.547, 9.244, 5.832], [5.449, 5.414, 8.244], [9.769, 4.477, 8.46], [0.288, 3.91, 7.36], [2.596, 6.413, 5.955], [5.001, 2.132, 13.658], [10.462, 9.365, 5.552], [8.126, 10.013, 10.275], [6.982, 0.121, 6.967], [3.195, 3.645, 12.184], [7.684, 1.747, 14.542], [2.14, 1.703, 5.843], [9.122, 4.057, 12.161], [3.219, 5.174, 11.701], [4.805, 9.402, 8.768], [7.857, 9.764, 5.899], [8.836, 3.369, 9.455], [2.524, 8.424, 11.93], [8.753, 5.523, 7.77], [1.642, 5.239, 5.357], [2.515, 9.951, 12.48], [5.622, 3.816, 6.092], [9.032, 7.354, 5.936], [8.516, 5.862, 6.206], [6.668, 0.123, 10.8], [4.952, 2.414, 6.441], [1.026, 1.236, 10.456], [9.152, 8.893, 6.364], [4.192, 6.049, 5.935], [2.104, 0.169, 5.291], [2.278, 7.878, 5.25], [9.487, 4.816, 5.345], [2.487, 1.77, 9.902], [1.367, 0.184, 11.588], [5.515, 5.344, 6.608], [2.284, 7.912, 8.332], [5.474, 9.63, 10.218], [2.138, 6.531, 7.51], [2.01, 1.713, 7.479], [9.019, 10.4, 8.973], [1.334, 7.5, 11.304], [3.612, 3.03, 13.662], [9.88, 3.788, 10.815], [3.814, 0.082, 8.359], [1.738, 9.137, 7.435], [10.523, 4.949, 9.822], [0.373, 2.572, 11.051], [6.441, 4.145, 10.332], [6.485, 0.168, 12.402], [5.2, 0.483, 13.392], [0.465, 4.179, 5.77], [3.65, 2.209, 5.493], [4.362, 5.956, 12.532], [7.596, 10.076, 22.512], [2.348, 3.065, 22.529], [7.5, 8.586, 18.481], [2.348, 10.07, 22.517], [4.791, 6.562, 22.578], [2.44, 8.24, 18.429], [6.22, 3.065, 21.038], [10.035, 3.069, 22.575], [7.595, 3.072, 22.506], [0.975, 10.07, 21.046], [10.037, 6.572, 22.569], [2.952, 6.777, 14.581], [0.64, 10.005, 15.879], [1.116, 9.989, 18.727], [1.252, 3.175, 18.972], [9.045, 3.332, 14.097], [7.63, 4.601, 18.314], [2.348, 6.572, 22.528], [4.791, 3.06, 22.573], [0.977, 3.071, 21.054], [2.616, 4.851, 18.5], [5.752, 1.702, 16.863], [10.36, 4.82, 20.76], [4.834, 10.21, 16.885], [2.384, 8.318, 20.566], [3.691, 10.201, 18.592], [9.498, 5.36, 17.917], [6.057, 8.468, 17.03], [7.632, 8.319, 20.561], [1.908, 8.341, 15.317], [10.358, 8.321, 20.754], [9.062, 2.945, 18.831], [2.387, 4.822, 20.573], [8.89, 8.32, 22.143], [3.64, 1.312, 22.151], [7.86, 1.372, 18.329], [3.427, 8.63, 16.594], [7.634, 4.828, 20.557], [2.454, 1.372, 18.348], [4.791, 10.062, 22.576], [8.96, 8.186, 17.164], [10.037, 10.07, 22.569], [8.887, 1.32, 22.14], [7.631, 1.321, 20.554], [2.091, 9.939, 14.019], [6.675, 6.563, 18.813], [10.359, 1.323, 20.756], [5.104, 1.313, 20.754], [0.879, 1.804, 16.957], [3.846, 6.478, 18.102], [5.109, 4.816, 20.763], [3.64, 8.312, 22.151], [5.707, 4.408, 17.132], [5.518, 6.516, 17.024], [8.887, 4.82, 22.143], [9.569, 6.45, 16.176], [6.221, 10.066, 21.043], [9.911, 4.518, 15.372], [3.076, 0.863, 16.4], [0.937, 7.882, 17.059], [2.384, 1.325, 20.566], [5.107, 8.314, 20.76], [8.279, 6.809, 14.254], [7.597, 6.571, 22.522], [9.009, 9.703, 14.068], [0.978, 6.571, 21.051], [6.226, 6.566, 21.048], [3.643, 4.813, 22.156], [10.437, 3.578, 17.382], [5.565, 6.384, 14.916], [5.206, 10.244, 14.79], [1.481, 6.536, 19.063], [3.947, 0.156, 12.364], [7.152, 5.832, 14.868], [10.118, 9.678, 17.436], [0.176, 7.445, 14.652], [6.439, 2.948, 18.952], [8.947, 10.096, 18.876], [6.626, 2.819, 15.558], [10.169, 1.709, 14.554], [1.464, 1.096, 15.339], [9.373, 8.091, 13.529], [6.406, 10.282, 18.75], [5.233, 3.026, 17.872], [8.033, 3.094, 16.72], [3.729, 2.996, 18.31], [7.566, 5.963, 16.458], [7.3, 2.91, 9.99], [8.947, 0.6, 14.977], [7.196, 4.266, 14.443], [2.338, 2.225, 14.121], [8.81, 0.443, 16.618]]}, "run_times": ["melt and quench of 2 cells with the learned potential PET-MAD, 64 runs (164 atoms): 2,217 to 6,527 s each on 4 vCPUs (AMD EPYC, Intel Xeon).", "r²SCAN relaxation, 128 runs (164 atoms): 104 to 839 s each on 16 vCPUs (AMD EPYC, Intel Xeon).", "HSE06 single point, 4 runs (164 atoms): 380 to 562 s each on 16 vCPUs (AMD EPYC)."]}